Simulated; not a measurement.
{"capacitor": "A film of polar (Pca2₁) ZrO₂ (001), 10 cation planes thick, at the polar bulk's lattice, between Mo(110) electrodes", "model": "It's a periodic stack at 0 K, which starts as one domain with abrupt, coherent interfaces, though the search may move their outermost anions. One slab of the electrode joins the film's top to the next image's bottom, which shorts the capacitor. The cell's area is 80.0 Å², each plane has 6 of the film's cations, and the electrodes are strained onto it. Unless a change is named, the film starts stoichiometric, with each face ending in half of a plane of O, one for each outermost cation. Polarisation is counted from the cubic fluorite's, with every O kept between its two planes of cations.", "method": "Plane-wave PAW DFT in VASP 6.6.1 at 520 eV, with 2 irreducible k-points, Gaussian smearing of 0.15 eV and no spin. For each face the learned potential PET-MAD proposed structures, from a basin-hopping search of the registry and the outermost atoms' places, at one orientation of the electrode. Where it found several low ones, they were ranked by three DFT steps each, in a film of 6 cation planes whose middle was held as in the bulk. The whole stack's atoms and its third cell vector were then relaxed in r²SCAN+rVV10, with PET-MAD proposing the steps. Every other method is a single point on that structure. A barrier is the distance from the Fermi level to the film's band edge, extrapolated to its outermost cations along the straight line of the electrostatic potential at its middle's atoms, whose slope is the field. In a polar (001) fluorite that line is fitted with a tail from each face, which falls to 31% a plane, so its field is the one that the middle would have without the faces' distortions. r²SCAN+rVV10's edges are those of a crystal that repeats the film's middle, on a Γ-centred mesh and without spin–orbit coupling. Each other method's edges are those, moved by its difference from r²SCAN+rVV10 in the bulk. r²SCAN+rVV10, PBEsol, LDA and RPBE, whose gaps are too small, are each self-consistent in the whole stack, as is TASK, whose gap is wider. The values with HSE06's edges keep r²SCAN+rVV10's potential and Fermi level in the stack. The polarisation is the Berry phase of the crystal that repeats the middle, and the displacement field adds the electrons' response to the film's field, by PBEsol's optical permittivity. A layer's offset is null where it lacks a fifth or more of the bulk's anions. A contact is a pair within 1.2 times the sum of its covalent radii, and isn't a bond where anions lie between two metals.", "known_errors": "These ideal interfaces miss our marks against measured ones, which are rough, oxidised and full of defects. Our 52 barriers with HSE06's edges are a mean of 0.6 eV (28%) off, counting three that we couldn't calculate as wholly wrong, and their changes between electrodes 0.47 eV (94%), with 71% of signs right. In GaN the Fermi level always came out too near the valence band, by up to 1.2 eV. In our own tests, HSE06 in the whole stack differed from its edges alone by a mean of 0.15 eV, and by up to 0.7 (25%). An electrode twice as thick moved two stacks' barriers by up to 0.07 eV (3%), and Quantum ESPRESSO matched VASP's PBEsol barriers to a mean of 0.01 eV (under 1%). The barriers' changes on switching also miss our mark. Eight are a mean of 0.7 eV (130%) from measured ones, which is worse than guessing no change. SrRuO₃'s screening length on BaTiO₃ is 2.1 and 3.4 times two measured ones. An electrode twice as thick moved two stacks' changes by 0.05 eV (14 and 10%). Faces of nearly the same energy can have very different barriers, and the search can miss a lower one. Between HfO₂, Hf₀.₅Zr₀.₅O₂ and ZrO₂ on one electrode, beyond the usual shift between those films, 30% of the barriers differed by over 0.25 eV (14% of their mean), and the worst by 2.5 eV, which can reverse the change on switching. So such a difference may come from the face that was found, and not from the film or electrode.", "numerical_checks": "The relaxation took 7 DFT points, and left a largest force of 0.017 eV/Å. With the faces' tails fitted, r²SCAN+rVV10's voltage across the film, as the top's barrier less the bottom's, is -0.03 V, where a plain line gives -0.12. A single point with spin ended with no moment over 0.05 µB. A finer k-mesh moves PBEsol's barriers by up to 0.016 eV (0.4% of its gap), and the voltage across the film from -0.027 to -0.013 V (by 53%).", "the_film's_bulk": {"lattice": "stress-free", "atoms_in_its_cell": 12, "that_cell's_r²SCAN+rVV10_edges_A": [5.269, 5.059, 5.081], "angles_deg": [90.0, 90.0, 90.0], "gaps_eV": {"r²SCAN+rVV10": 4.39, "PBEsol": 3.83, "LDA": 3.79, "RPBE": 3.93, "TASK": 5.1, "HSE06": 5.53}, "the_polar_phase's_r²SCAN+rVV10_polarisation_across_the_film_uC_per_cm2": 54.3, "its_PBEsol_optical_permittivity": 5.43}, "the_electrodes": {"crystal": "bcc Mo", "face": "Mo(110)", "r²SCAN+rVV10_bulk_a_b_c_A": [3.14, 3.14, 3.14], "principal_strains_to_fit_the_film_percent": [3.0, 1.2], "atomic_planes": 5, "atoms_in_its_first_plane": {"Mo": 11}}, "on_switching": {"about": "The downward state is the upward one inverted. Each polarity has its own lowest interfaces, so these include any change in their bonding or registry, which a real electrode may not follow. The effective screening length is ε₀ times the barrier's change over the displacement field's, and is negative where that bonding outweighs the imperfect screening.", "either_electrode": {"electron_barrier_with_the_polarisation_pointing_away_less_towards_it_eV": {"r²SCAN+rVV10": 0.03, "PBEsol": 0.03, "LDA": 0.03, "RPBE": 0.02, "TASK": 0.02, "the_methods_agree_in_sign": "too close to tell", "PBEsol_on_a_finer_k-mesh": 0.01}, "r²SCAN+rVV10_effective_screening_length_A": 0.003}}, "polarised_upwards": {"outcome": "It stays polar, with 99% of the bulk's polarisation across its middle.", "between_the_outermost_cation_planes_A": 22.79, "barriers_at_the_bottom_and_top_eV": {"HSE06's edges on r²SCAN+rVV10's line-up": {"for_electrons": [1.84, 1.81], "for_holes": [3.7, 3.73]}, "r²SCAN+rVV10": {"for_electrons": [1.43, 1.4], "for_holes": [2.97, 3.0]}, "PBEsol": {"for_electrons": [1.2, 1.17], "for_holes": [2.64, 2.67]}, "LDA": {"for_electrons": [1.16, 1.13], "for_holes": [2.64, 2.67]}, "RPBE": {"for_electrons": [1.25, 1.23], "for_holes": [2.69, 2.71]}, "TASK": {"for_electrons": [1.71, 1.69], "for_holes": [3.4, 3.42]}, "PBEsol_on_a_finer_k-mesh": {"for_electrons": [1.2, 1.19], "for_holes": [2.64, 2.65]}}, "upward_field_in_the_film_MV_per_cm": {"r²SCAN+rVV10": -0.1, "PBEsol": -0.1, "LDA": -0.1, "RPBE": -0.1, "TASK": -0.1}, "r²SCAN+rVV10_in_the_middle": {"upward_polarisation_of_its_structure_at_no_field_uC_per_cm2": 53.6, "upward_displacement_field_uC_per_cm2": 53.5, "strain_across_the_film_percent": 0.0}, "r²SCAN+rVV10_cation_planes_from_the_bottom": {"height_A": [0.0, 2.51, 5.06, 7.6, 10.14, 12.69, 15.23, 17.77, 20.3, 22.79], "cations'_offset_above_their_layer's_anions_A": [null, 0.27, 0.28, 0.29, 0.29, 0.29, 0.29, 0.29, 0.29, null], "that_offset_in_the_bulk_A": [0.29, 0.29, 0.29, 0.29, 0.29, 0.29, 0.29, 0.29, 0.29, 0.29], "states_at_the_Fermi_level_per_eV_and_cation": [0.09, 0.0054, 0.00028, 2.4e-05, 2.2e-06, 3.4e-06, 4.2e-05, 0.00063, 0.0077, 0.15], "cations'_mean_Bader_charge_e": [2.45, 2.68, 2.68, 2.68, 2.68, 2.68, 2.68, 2.68, 2.67, 2.26]}, "r²SCAN+rVV10_interfaces": {"bottom": {"outermost_cations_to_the_electrode's_first_plane_A": 2.79, "that_plane's_buckling_A": 0.28, "outermost_non-metals'_heights_beyond_those_cations_A": {"O": [1.15, 1.19, 1.23, 1.36, 1.37, 1.5]}, "contacts_from_the_film_to_the_electrode": [{"pair": "O–Mo", "per_nm2": 18.8, "shortest_and_mean_A": [2.06, 2.18]}, {"pair": "Zr–Mo", "per_nm2": 26.3, "shortest_and_mean_A": [2.94, 3.42]}], "Bader_charge_of_the_electrode's_nearer_half_e_per_nm2": 3.08, "outermost_non-metals'_mean_Bader_charges_e": {"O": -1.25}, "search": "PET-MAD relaxed 192 structures, and DFT tried 4. In J/m² over the chosen one they had 0.00, 0.04, 0.07, 0.21 in r²SCAN+rVV10, roughly, and 0.00, 0.04, 0.13, 0.20 on PET-MAD."}, "top": {"outermost_cations_to_the_electrode's_first_plane_A": 2.57, "that_plane's_buckling_A": 0.32, "outermost_non-metals'_heights_beyond_those_cations_A": {"O": [0.29, 0.36, 0.49, 0.85, 0.86, 1.14]}, "contacts_from_the_film_to_the_electrode": [{"pair": "O–Mo", "per_nm2": 11.3, "shortest_and_mean_A": [2.08, 2.16]}, {"pair": "Zr–Mo", "per_nm2": 27.5, "shortest_and_mean_A": [2.79, 3.23]}], "the_film_is_reconstructed_here": "Its atoms under the outermost cations lie up to 0.8 Å from the bulk's sites.", "Bader_charge_of_the_electrode's_nearer_half_e_per_nm2": 0.45, "outermost_non-metals'_mean_Bader_charges_e": {"O": -1.26}, "search": "PET-MAD relaxed 192 structures, and DFT tried 4. In J/m² over the chosen one they had 0.16, 0.07, 0.00, 0.05 in r²SCAN+rVV10, roughly, and -0.09, -0.02, 0.00, 0.00 on PET-MAD."}}, "r²SCAN+rVV10_structure": {"formula": "O120Zr60Mo55", "cell_A": [[5.269, 0.0, 0.0], [0.0, 15.177, 0.0], [0.548, -1.966, 36.785]], "only_these_atoms_are_printed": "those from 0.7 Å inside the outermost cations' planes to 3.7 Å outside", "atoms_x_y_z_A": "Mo 3.43 13.20 -2.94; Mo 0.67 14.71 -2.93; Mo 2.11 6.36 -2.90; Mo 3.89 10.63 -2.85; Mo 4.94 5.02 -2.85; Mo 2.44 3.52 -2.75; Mo 0.98 11.91 -2.73; Mo 1.53 9.36 -2.72; Mo 3.01 0.79 -2.69; Mo 4.38 7.68 -2.68; Mo 5.20 2.12 -2.66; O 1.36 4.98 -1.50; O 4.16 3.70 -1.37; O 3.40 9.20 -1.36; O 0.73 13.48 -1.23; O 3.31 14.37 -1.19; O 0.66 8.34 -1.15; Zr 5.09 15.05 -0.07; Zr 2.47 7.69 -0.02; Zr 2.45 12.76 -0.02; Zr 5.11 10.04 -0.01; Zr 2.61 2.53 0.03; Zr 5.15 5.02 0.09; O 0.84 1.58 0.61; O 3.43 6.02 0.70; Zr 0.21 2.50 22.60; Zr 2.73 5.09 22.74; Zr 0.12 7.68 22.82; Zr 2.78 15.00 22.86; Zr 0.07 12.75 22.87; Zr 2.78 9.87 22.88; O 2.04 6.95 23.08; O 4.63 5.84 23.16; O 4.13 11.24 23.28; O 1.75 1.42 23.65; O 1.48 11.38 23.65; O 1.17 4.00 23.94; Mo 2.06 7.32 25.20; Mo 4.76 5.82 25.24; Mo 0.73 0.23 25.26; Mo 1.45 9.97 25.35; Mo 1.35 12.75 25.35; Mo 3.73 14.10 25.36; Mo 3.09 1.72 25.37; Mo 4.37 8.59 25.39; Mo 4.05 11.35 25.39; Mo 0.05 3.04 25.52; Mo 2.49 4.45 25.53"}}, "run_times": ["r²SCAN+rVV10 relaxation of the film's bulk crystal in VASP (12 atoms): 608 s on 32 vCPUs (AMD EPYC).", "r²SCAN+rVV10, PBEsol, LDA, RPBE, TASK band edges of the film's bulk crystal in VASP (12 atoms): 92 s on 32 vCPUs (AMD EPYC).", "HSE06 band edges of the film's bulk crystal in VASP (12 atoms): 2,387 s on 32 vCPUs (AMD EPYC).", "r²SCAN+rVV10 Berry phases and PBEsol optical permittivity of the film's bulk crystal in VASP (12 atoms): 736 s on 32 vCPUs (AMD EPYC).", "r²SCAN+rVV10 relaxation of an electrode's bulk crystal in VASP (2 atoms): 164 s on 16 vCPUs (AMD EPYC).", "search for an interface's structure with the learned potential PET-MAD, 2 runs (127 atoms): 561 to 710 s each on 32 vCPUs (AMD EPYC).", "first relaxation of a capacitor with the learned potential PET-MAD, 8 runs (163 to 235 atoms): 13 to 34 s each on 8 vCPUs (AMD EPYC, Intel Xeon).", "r²SCAN+rVV10 relaxation of a capacitor in VASP, with steps from PET-MAD, 8 runs (163 to 235 atoms): 1,697 to 7,127 s each on 32 vCPUs (AMD EPYC, Intel Xeon).", "r²SCAN+rVV10 single point of a capacitor in VASP, with Bader charges by critic2 (235 atoms): 1,827 s on 32 vCPUs (Intel Xeon).", "PBEsol, LDA, RPBE single points of a capacitor in VASP (235 atoms): 1,543 s on 32 vCPUs (Intel Xeon).", "PBEsol single point of a capacitor in VASP (235 atoms): 2,088 s on 32 vCPUs (AMD EPYC).", "r²SCAN+rVV10 single point of a capacitor with spin in VASP (235 atoms): 3,272 s on 32 vCPUs (AMD EPYC).", "TASK single point of a capacitor in VASP (235 atoms): 2,437 s on 32 vCPUs (AMD EPYC).", "r²SCAN+rVV10 band edges and Berry phase of a crystal that repeats the film's middle in VASP (12 atoms): 93 s on 32 vCPUs (Intel Xeon)."]}